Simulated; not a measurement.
{"formula": "Ti2PdPtCu2Ga2", "space_group": "P-4m2", "property": "orbital make-up of the electronic states", "method": {"name": "r²SCAN, with Löwdin's projections of the states", "program": "our DFT code", "known_error": "In our tests on 61 crystals, our DFT code and VASP agreed within 0.05 eV on a centre and 1 point on a share nine times in ten, but another choice of orbitals often changes a share by 10 to 60% of itself, and typically moves a centre by 0.1 eV, or by 0.3 for an early metal's d and 0.7 for a metal's p."}, "notes": ["Our DFT code projects the states on free atoms' orbitals, made orthogonal by Löwdin's method, and our own script averages over energy, so counts and shares are approximate.", "A shell's centre is the mean energy of the middle 80% of its filled states, over all its element's atoms, and its marks are the means around their 10% and 90% points. Its count includes its share of the bonds, so a formally empty shell has one too.", "Energies are from the Fermi level, and states are counted down to −12 eV, or −17 for Ti 3d, Ga 4s and Ga 4p. A shell may have gaps between its marks, so its centre is a mean and needn't be a level. Weight in a distant band can pull a mark far out, and the centre too.", "Densities of states are of both spins, and are converged to about 5%, except beside narrow peaks and in dips. Those at the Fermi level are averaged over about 0.1 eV, so beside a steep edge they take in its tail.", "The rest of the states lies in shells that aren't named, such as most elements' outer s, or in no orbital, as between the atoms. Most metals' empty p shells aren't projected on, so their neighbours' counts and shares take in part of that weight.", "These states are calculated without spin–orbit coupling, which would split Pt 5d."], "structure": {"cell": {"a": 4.316, "c": 6.112}, "sites": [["Ti", "2g", 0, 0.5, 0.2517], ["Pd", "1a", 0, 0, 0], ["Pt", "1c", 0.5, 0.5, 0.5], ["Cu", "1b", 0.5, 0.5, 0], ["Cu", "1d", 0, 0, 0.5], ["Ga", "2g", 0, 0.5, 0.7546]], "relaxed_in": "r²SCAN", "starting_structure": "a calculated one from the Open Quantum Materials Database"}, "values": {"filled_shells": {"Ti 3d": {"electrons_per_atom": 2.9, "centre_eV": -2.24, "lower_mark_eV": -5.5, "upper_mark_eV": -0.2}, "Pd 4d": {"electrons_per_atom": 9.2, "centre_eV": -4.05, "lower_mark_eV": -5.4, "upper_mark_eV": -2.4}, "Pt 5d": {"electrons_per_atom": 8.9, "centre_eV": -4.25, "lower_mark_eV": -5.7, "upper_mark_eV": -2.3}, "Cu 3d": {"electrons_per_atom": 9.7, "centre_eV": -3.35, "lower_mark_eV": -4.5, "upper_mark_eV": -2.3}, "Ga 4s": {"electrons_per_atom": 1.2, "centre_eV": -7.46, "lower_mark_eV": -9.3, "upper_mark_eV": -2.3}, "Ga 4p": {"electrons_per_atom": 2.8, "centre_eV": -3.6, "lower_mark_eV": -6.4, "upper_mark_eV": -0.7}}, "states_at_the_fermi_level_per_eV_per_atom": 0.4, "mean_states_per_eV_per_atom_in_ranges_from_the_fermi_level": {"−1.5 to 0 eV": 0.57, "−0.3 to 0 eV": 0.58, "0 to 0.3 eV": 0.23, "0 to 1.5 eV": 0.82}, "shares_at_the_fermi_level_percent": {"Ti 3d": 59, "Ga 4p": 13, "Cu 3d": 10, "Pt 5d": 7, "Pd 4d": 4, "Ga 4s": 1, "the rest": 7}, "states_at_the_fermi_level_per_eV_per_atom_of_its_element": {"Ti 3d": 0.94, "Pd 4d": 0.14, "Pt 5d": 0.22, "Cu 3d": 0.15, "Ga 4s": 0.012, "Ga 4p": 0.21}}, "ground_state": {"method": "r²SCAN", "program": "our DFT code", "energy_above_hull_meV_per_atom": 39, "magnetic_order": "none"}, "notes_on_the_results": {"notes": ["Within 1.5 eV of the Fermi level the density of states, per eV and atom and averaged over about 0.1 eV, is highest (1.93) at +1.25 eV. Within 1.5 eV of the Fermi level it is lowest (0.19) at +0.20 eV."]}, "run_times": {"this_property": ["Our DFT code, r²SCAN single point with density of states (8 atoms, 384 k-points, 2,475-point k-mesh for the density of states): 90 s on 4 vCPUs (AMD EPYC)."]}}